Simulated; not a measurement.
{"formula": "LiPuCl6", "space_group": "P-31m", "property": "altermagnetism and spin splitting", "method": {"name": "r²SCAN+rVV10", "program": "dft", "known_error": "Its classing of a given order agreed with a second analysis for all 137 antiferromagnets in our tests, so it is as sure as the calculated order and structure."}, "notes": ["These values belong to the calculated collinear order, which may well not be the real one, and another order would have others.", "The values leave out spin–orbit coupling.", "The remaining notes are on the crystal's structure and ground state.", "A partly filled 5f shell has several states in r²SCAN, and a calculation can end in one that is up to 0.1 eV per atom above the lowest, with another gap and another ranking of the magnetic orders.", "The moments on plutonium are the spins alone, without the orbital moment, which opposes the spin and is usually as large or larger. The real moments on plutonium, and their order, may be quite different, or they may vanish.", "r²SCAN puts the filled 5f levels of plutonium too high and the empty ones too low, so the real gap may be much wider than r²SCAN's, as it was by 1.5 to 2 eV in our tests of three dioxides.", "r²SCAN+rVV10 can choose the wrong magnetic order, or give one to a crystal that really has none."], "caution": "The crystal's structure or ground state is in some doubt; see the notes after the results.", "structure": {"cell": {"a": 6.217, "c": 6.411}, "sites": [["Li", "1a", 0, 0, 0], ["Pu", "1b", 0, 0, 0.5], ["Cl", "6k", 0.3165, 0, 0.2555]], "relaxed_in": "r²SCAN+rVV10", "starting_structure": "a calculated one from the Alexandria database"}, "values": {"is_altermagnet": false, "largest_spin_moment_within_a_sphere_μB": 3.27}, "ground_state": {"method": "r²SCAN+rVV10", "program": "dft", "energy_above_hull_meV_per_atom": 101, "magnetic_order": "antiferromagnetic", "kind_of_order_is_decided_in_this_method": false}, "notes_on_the_results": {"notes": ["In the calculated order, spins are opposed in 2/3 of the Pu–Pu pairs at 6.22 Å and in none at 6.41 Å. The real crystal's pattern can be another.", "It isn't an altermagnet, since a translation takes one spin's atoms to the other's, which makes the two spins' bands the same at every k-point. None of the orders that were searched is one.", "The remaining notes are on the crystal's structure and ground state.", "The magnetic order is undecided, since the lowest states are too close to rank with confidence.", "The gap depends on the order: in r²SCAN+rVV10 and on the same k-points, another state, with a net moment of 3.0 μB per formula unit, has a gap that is 0.11 eV narrower."]}}